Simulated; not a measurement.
{"material": "Y on CdTe(110)", "family": "semiconductors under one contact", "design": {"semiconductor": "CdTe", "face": "(110)", "contact": "Y"}, "name": "Y on CdTe(110)", "semiconductor": "CdTe", "semiconductor_face": "(110)", "contact": "Y", "contact_structure": "hcp", "contact_space_group": "P6_3/mmc", "spin": "none, so any magnetic order is left out", "terminating_element": null, "segregated_element": null, "method": "Periodic cells of alternating semiconductor and contact, each with two interfaces and its own orientation of the contact, which takes the strain. The learned potential PET-MAD chose each cell's endings and arrangement. Our DFT code then relaxed all but the semiconductor's middle in r²SCAN (PAW, 480 eV). A barrier joins r²SCAN's Fermi level to the bulk's HSE06 band edges through the electrostatic potential in that middle, with spin–orbit coupling in the valence edge. It and the interface energy are means of the cell's two interfaces. The interface energy is against the bulk semiconductor and the strained contact, whose strain energy is the learned potential's, at the chemical potentials given, which are in the middle of any range that is left free, and against the pure element for any added atoms. That with no reservoir has each cell at the potentials that favour it least, of those that the two crystals allow. A relaxation has settled once its forces are under 0.12 eV/Å and the next step promises under 0.03 eV, or once they are under 0.35 eV/Å and two steps have gained under 0.03 eV.", "check_against_measurements": {"summary": "The calculated electron barriers were compared with 84 published values, for cleanly laid metals and a few silicides on 16 semiconductors, and their difference between two semiconductors under one contact was 0.42 eV off (root mean square), or 0.38 eV without two partly finished cases. Diamond, SiC, GaN and ZnO were then set aside, as their barriers had been 0.6 to 1.2 eV off in separate checks of changing the contact, and on the other eleven it was 0.30 eV off, against 0.58 eV for predicting none, with barriers that were 0.16 eV too low on average, and nearly 0.4 eV on ZnS, ZnTe and CdTe. The difference between two contacts on one III–V crystal was worse than predicting none, and so was that between two nitrides or other such compounds on Si or Ge. On Ge, counting a later comparison, six of the seven contacts that were calculated under 0.35 eV measure 0.49 to 0.60. The ordered alloys, InAs, GaSb, AlSb, AlP, BP, BAs, BeTe, CdSe, the polar faces of CdS, compound contacts on any of these but Si and Ge, hole barriers, interface energies and the effect of changing the face are unchecked.", "properties": {"electron barrier": {"bar": "missed, with an error in a change of 0.42 eV, against a bar of 0.40 and 1.50 for predicting no change, once two partly finished cases are counted", "least_change_taken_as_resolved": "0.45 eV"}}, "failed": {"a barrier's change between two contacts on one III–V crystal": "an error in a change of 0.22 eV, against a bar of 0.40 and 0.17 for predicting no change", "a barrier's change between two nitrides or other such compounds on Si or Ge": "an error in a change of 0.36 eV, against a bar of 0.40 and 0.26 for predicting no change"}}, "notes": ["every interface is clean and at 0 K; the search lets the outer 3 to 4 Å of each crystal mix, which for a reactive metal can take up most or all of the contact, as that may be only 11 Å thick", "the search is short and can miss the lowest arrangement, and the barriers have no image lowering or band bending", "the k-mesh is shifted to leave out the zone's centre, so states at a band's very edge aren't sampled; a negative barrier means that the Fermi level lies in the band, and its size is rough", "VASP supplied the band edges' small steps from the k-mesh to the true extrema, and the spin–orbit shift"], "caution": "Some of these results are doubtful; see the notes after them.", "electron_barrier_eV": -0.1, "hole_barrier_eV": 1.34, "hse06_band_gap_eV": 1.24, "interface_energy_J_per_m2": -2.07, "interface_energy_with_no_reservoir_J_per_m2": -1.75, "values_are": "means over the cells", "cells_without_a_result": 0, "barrier_standard_error_eV": 0.21, "barrier_standard_error_is": "from the difference between a cell's two interfaces", "chemical_potentials_against_the_elements_eV": {"Cd": -0.57, "Te": -0.57, "Y": 0.0}, "cells": [{"contact_face": "(10-10)", "contact_strains_percent": [2.8, -6.0], "area_angstrom2": 60.9, "formula": "Cd22Te28Y25", "electron_barrier_eV": -0.06, "hole_barrier_eV": 1.3, "interface_energy_J_per_m2": -2.21, "rough_electron_barriers_at_the_semiconductors_upper_and_lower_faces_from_the_field_in_its_middle_eV": [0.08, -0.19], "k_mesh": [4, 4, 1], "largest_force_eV_per_angstrom": 0.059, "relaxation_settled": true, "thickest_mixed_layer_angstrom": 6.0, "contact_atoms": 25, "contact_atoms_over_3.6_angstrom_from_the_semiconductors": 3, "structure_from_the_learned_potential": {"lattice_angstrom": [[0.0, 6.561, 0.0], [-9.278, 0.0, 0.0], [-0.145, 0.97, 39.871]], "species": ["Y", "Te", "Y", "Te", "Y", "Y", "Cd", "Te", "Te", "Y", "Y", "Y", "Te", "Cd", "Te", "Cd", "Te", "Cd", "Te", "Te", "Cd", "Cd", "Te", "Te", "Cd", "Cd", "Te", "Te", "Cd", "Cd", "Te", "Te", "Cd", "Cd", "Te", "Te", "Cd", "Cd", "Te", "Te", "Cd", "Cd", "Te", "Te", "Cd", "Cd", "Cd", "Te", "Te", "Cd", "Te", "Cd", "Y", "Y", "Te", "Te", "Y", "Te", "Cd", "Te", "Y", "Y", "Y", "Y", "Y", "Y", "Y", "Y", "Y", "Y", "Y", "Y", "Y", "Y", "Y"], "cartesian_positions_angstrom": [[-8.296, 2.918, -17.676], [-4.694, 5.74, -17.41], [-1.929, 0.715, -16.866], [-7.041, 4.07, -15.084], [-4.303, 5.412, -14.367], [-9.345, 2.17, -14.379], [-3.168, 2.334, -14.265], [-1.204, 5.501, -14.364], [-6.488, 0.91, -13.999], [-7.874, 5.315, -12.444], [-1.943, 3.932, -11.737], [-4.868, 1.843, -11.571], [-4.87, 4.996, -11.335], [-8.598, 2.153, -11.478], [-2.373, 1.8, -9.515], [-0.248, 6.023, -9.887], [-6.891, 1.595, -9.224], [-4.543, 0.021, -8.802], [-4.606, 4.752, -6.812], [-0.028, 5.05, -7.092], [-2.173, 3.237, -6.947], [-7.094, 3.322, -6.909], [-2.32, 1.64, -4.639], [-6.959, 1.64, -4.639], [0.0, 0.0, -4.639], [-4.639, 0.0, -4.639], [0.0, 4.92, -2.32], [-4.639, 4.92, -2.32], [-6.959, 3.28, -2.32], [-2.32, 3.28, -2.32], [-6.959, 1.64, 0.0], [-2.32, 1.64, 0.0], [-4.639, 0.0, 0.0], [0.0, 0.0, 0.0], [-4.639, 4.92, 2.32], [0.0, 4.92, 2.32], [-2.32, 3.28, 2.32], [-6.959, 3.28, 2.32], [-2.32, 1.64, 4.639], [-6.959, 1.64, 4.639], [0.0, 0.0, 4.639], [-4.639, 0.0, 4.639], [-0.034, 4.893, 6.9], [-4.649, 4.945, 6.988], [-7.0, 3.279, 6.953], [-2.335, 3.264, 6.946], [-4.442, 0.321, 9.109], [-7.11, 1.367, 9.259], [-2.104, 1.876, 9.46], [-0.15, 6.039, 9.503], [-4.715, 4.943, 11.208], [-8.27, 2.936, 11.276], [-1.807, 4.191, 11.519], [-7.524, 5.886, 12.038], [-6.379, 1.66, 13.429], [-0.865, 6.387, 13.662], [-3.985, 6.432, 13.804], [-2.952, 2.905, 13.975], [-9.065, 3.038, 14.171], [-6.415, 4.873, 14.845], [-7.916, 0.571, 16.035], [-4.956, 2.623, 16.205], [-1.729, 4.71, 16.166], [-1.816, 1.406, 16.712], [-7.972, 3.736, 17.282], [-4.873, 6.002, 17.293], [-6.482, 1.662, 19.512], [-3.248, 3.699, 19.107], [-0.159, 5.813, 19.284], [-0.467, 2.356, 19.942], [-6.159, 4.954, 20.202], [-3.246, 0.498, 19.879], [-7.973, 0.69, 22.891], [-5.295, 3.189, 23.242], [-2.263, 4.88, 22.507]]}, "structure_relaxed_in_r2scan": {"lattice_angstrom": [[0.0, 6.561, 0.0], [-9.278, 0.0, 0.0], [-0.366, 1.206, 39.864]], "species": ["Y", "Te", "Y", "Te", "Y", "Y", "Cd", "Te", "Te", "Y", "Y", "Y", "Te", "Cd", "Te", "Cd", "Te", "Cd", "Te", "Te", "Cd", "Cd", "Te", "Te", "Cd", "Cd", "Te", "Te", "Cd", "Cd", "Te", "Te", "Cd", "Cd", "Te", "Te", "Cd", "Cd", "Te", "Te", "Cd", "Cd", "Te", "Te", "Cd", "Cd", "Cd", "Te", "Te", "Cd", "Te", "Cd", "Y", "Y", "Te", "Te", "Y", "Te", "Cd", "Te", "Y", "Y", "Y", "Y", "Y", "Y", "Y", "Y", "Y", "Y", "Y", "Y", "Y", "Y", "Y"], "cartesian_positions_angstrom": [[-8.407, 3.063, -17.641], [-4.686, 5.722, -17.49], [-1.926, 0.748, -16.949], [-7.017, 4.137, -15.078], [-4.268, 5.519, -14.405], [-9.251, 2.118, -14.398], [-3.143, 2.267, -14.301], [-1.15, 5.513, -14.443], [-6.484, 0.937, -13.881], [-7.914, 5.298, -12.406], [-1.937, 3.833, -11.902], [-4.898, 1.886, -11.492], [-4.811, 5.015, -11.361], [-8.683, 2.025, -11.45], [-2.366, 1.809, -9.5], [-0.456, 5.998, -9.962], [-6.929, 1.588, -9.188], [-4.565, 0.014, -8.819], [-4.609, 4.755, -6.792], [-0.036, 5.065, -7.079], [-2.175, 3.248, -6.968], [-7.103, 3.343, -6.929], [-2.32, 1.64, -4.639], [-6.959, 1.64, -4.639], [0.0, 0.0, -4.639], [-4.639, 0.0, -4.639], [0.0, 4.92, -2.32], [-4.639, 4.92, -2.32], [-6.959, 3.28, -2.32], [-2.32, 3.28, -2.32], [-6.959, 1.64, 0.0], [-2.32, 1.64, 0.0], [-4.639, 0.0, 0.0], [0.0, 0.0, 0.0], [-4.639, 4.92, 2.32], [0.0, 4.92, 2.32], [-2.32, 3.28, 2.32], [-6.959, 3.28, 2.32], [-2.32, 1.64, 4.639], [-6.959, 1.64, 4.639], [0.0, 0.0, 4.639], [-4.639, 0.0, 4.639], [-0.044, 4.898, 6.887], [-4.638, 4.967, 6.986], [-6.99, 3.327, 6.936], [-2.341, 3.261, 6.967], [-4.51, 0.321, 9.178], [-7.134, 1.42, 9.164], [-2.119, 1.812, 9.426], [-0.096, 6.026, 9.517], [-4.711, 4.87, 11.189], [-8.226, 2.836, 11.362], [-1.81, 4.173, 11.463], [-7.477, 5.818, 12.051], [-6.314, 1.599, 13.354], [-0.805, 6.301, 13.68], [-3.956, 6.346, 13.865], [-2.906, 2.905, 13.942], [-9.104, 2.998, 14.246], [-6.413, 4.771, 14.863], [-7.802, 0.558, 15.985], [-4.836, 2.578, 16.233], [-1.748, 4.71, 16.262], [-1.726, 1.41, 16.732], [-7.931, 3.646, 17.296], [-4.807, 5.957, 17.327], [-6.361, 1.59, 19.501], [-3.16, 3.564, 19.221], [-0.049, 5.932, 19.122], [-0.35, 2.433, 19.955], [-6.165, 4.918, 20.213], [-3.146, 0.306, 19.923], [-8.16, 0.973, 22.9], [-5.596, 3.385, 23.334], [-2.559, 5.137, 22.81]]}}, {"contact_face": "(0001)", "contact_strains_percent": [2.8, -5.5], "area_angstrom2": 91.3, "formula": "Cd37Te41Y47", "electron_barrier_eV": -0.13, "hole_barrier_eV": 1.38, "interface_energy_J_per_m2": -1.93, "rough_electron_barriers_at_the_semiconductors_upper_and_lower_faces_from_the_field_in_its_middle_eV": [-0.53, 0.26], "depth_of_the_deepest_atom_whose_bonding_differs_from_the_bulks_angstrom": 4.8, "k_mesh": [4, 2, 1], "largest_force_eV_per_angstrom": 0.049, "relaxation_settled": true, "thickest_mixed_layer_angstrom": 6.0, "contact_atoms": 47, "contact_atoms_over_3.6_angstrom_from_the_semiconductors": 16, "structure_from_the_learned_potential": {"lattice_angstrom": [[0.0, 6.561, 0.0], [-13.917, 0.0, 0.0], [6.068, 1.825, 45.494]], "species": ["Y", "Y", "Y", "Y", "Y", "Y", "Y", "Y", "Te", "Cd", "Te", "Cd", "Cd", "Y", "Y", "Y", "Y", "Y", "Cd", "Te", "Te", "Te", "Te", "Y", "Cd", "Te", "Y", "Cd", "Cd", "Te", "Te", "Cd", "Cd", "Te", "Te", "Te", "Te", "Cd", "Cd", "Cd", "Te", "Te", "Te", "Cd", "Cd", "Cd", "Te", "Te", "Te", "Cd", "Cd", "Cd", "Te", "Te", "Te", "Cd", "Cd", "Cd", "Te", "Te", "Te", "Cd", "Cd", "Cd", "Te", "Te", "Te", "Cd", "Cd", "Cd", "Te", "Te", "Te", "Cd", "Cd", "Cd", "Cd", "Te", "Te", "Te", "Cd", "Y", "Cd", "Cd", "Te", "Cd", "Y", "Cd", "Te", "Y", "Te", "Y", "Y", "Y", "Y", "Te", "Te", "Y", "Te", "Te", "Cd", "Y", "Y", "Y", "Y", "Y", "Y", "Y", "Y", "Y", "Y", "Y", "Y", "Y", "Y", "Y", "Y", "Y", "Y", "Y", "Y", "Y", "Y", "Y", "Y"], "cartesian_positions_angstrom": [[-12.266, 0.833, -18.896], [-1.893, 0.8, -18.821], [-7.246, 4.192, -18.83], [-5.241, 1.099, -18.764], [-10.665, 4.143, -18.815], [-8.81, 0.816, -18.721], [-3.809, 4.188, -18.576], [-0.202, 4.0, -18.264], [-6.498, 6.181, -16.477], [-0.132, 0.926, -16.425], [-8.88, 2.899, -16.461], [-12.012, 5.535, -16.327], [-2.298, 5.563, -16.225], [-6.003, 3.136, -15.484], [-2.514, 2.497, -15.461], [-11.654, 2.44, -15.317], [-9.21, 5.76, -15.19], [-13.901, 5.378, -13.843], [-3.355, 5.059, -13.611], [-0.181, 2.017, -13.502], [-4.45, 1.518, -13.337], [-7.482, 4.406, -13.067], [-9.954, 1.187, -12.977], [-7.063, 0.73, -12.0], [-1.618, 3.945, -11.276], [-12.575, 4.926, -11.242], [-9.747, 3.597, -10.998], [-3.552, 6.197, -10.83], [-5.991, 5.264, -9.815], [-7.169, 2.486, -9.582], [-2.019, 1.735, -9.499], [-8.86, 6.351, -9.451], [-13.521, 0.234, -9.216], [-11.113, 1.691, -9.088], [-0.006, 4.97, -7.017], [-9.238, 4.979, -6.922], [-4.599, 5.008, -7.086], [-11.583, 3.375, -6.857], [-6.899, 3.42, -6.757], [-2.349, 3.253, -7.002], [-11.598, 1.64, -4.639], [-6.959, 1.64, -4.639], [-2.32, 1.64, -4.639], [-9.278, 0.0, -4.639], [-4.639, 0.0, -4.639], [0.0, 0.0, -4.639], [-9.278, 4.92, -2.32], [-4.639, 4.92, -2.32], [0.0, 4.92, -2.32], [-6.959, 3.28, -2.32], [-2.32, 3.28, -2.32], [-11.598, 3.28, -2.32], [-6.959, 1.64, 0.0], [-2.32, 1.64, 0.0], [-11.598, 1.64, 0.0], [-4.639, 0.0, 0.0], [0.0, 0.0, 0.0], [-9.278, 0.0, 0.0], [-4.639, 4.92, 2.32], [0.0, 4.92, 2.32], [-9.278, 4.92, 2.32], [-2.32, 3.28, 2.32], [-11.598, 3.28, 2.32], [-6.959, 3.28, 2.32], [-2.32, 1.64, 4.639], [-11.598, 1.64, 4.639], [-6.959, 1.64, 4.639], [0.0, 0.0, 4.639], [-9.278, 0.0, 4.639], [-4.639, 0.0, 4.639], [-0.009, 5.055, 7.06], [-9.203, 4.946, 6.967], [-4.619, 5.016, 7.135], [-11.625, 3.468, 6.737], [-6.855, 3.273, 6.944], [-2.318, 3.368, 6.77], [-9.195, 0.228, 9.07], [-2.278, 1.644, 9.212], [-6.733, 1.58, 9.342], [-11.281, 2.281, 9.354], [-1.687, 4.686, 9.539], [-4.473, 6.24, 9.96], [-13.572, 0.834, 10.299], [-12.727, 4.686, 10.404], [-10.002, 5.854, 11.791], [-1.816, 6.14, 11.974], [-2.518, 2.809, 12.12], [-7.118, 1.622, 12.264], [-5.196, 4.474, 12.304], [-10.308, 2.824, 12.282], [-13.354, 2.943, 12.902], [-12.832, 6.335, 13.298], [-3.504, 6.166, 14.448], [-9.198, 0.124, 14.566], [-6.046, 2.995, 14.821], [-8.996, 3.405, 15.295], [-2.993, 2.575, 15.293], [-11.985, 3.104, 15.56], [-0.713, 5.491, 15.702], [-6.321, 6.541, 15.67], [-11.71, 6.471, 16.156], [-0.948, 1.395, 17.658], [-8.079, 1.571, 17.898], [-2.8, 4.7, 17.893], [-4.547, 1.436, 17.926], [-9.885, 4.805, 18.119], [-6.321, 4.712, 18.164], [-13.223, 4.696, 18.44], [-11.501, 1.52, 18.66], [-8.042, 6.014, 20.914], [-6.247, 2.607, 20.904], [-11.472, 5.901, 21.212], [-9.662, 2.767, 21.106], [-1.101, 6.051, 20.917], [-13.293, 2.668, 21.184], [-4.546, 5.896, 20.861], [-2.748, 2.682, 20.729], [-7.955, 1.406, 23.917], [-6.334, 4.756, 23.821], [-11.493, 1.546, 23.924], [-9.752, 4.815, 24.056], [-1.071, 1.562, 23.878], [-13.269, 4.868, 23.891], [-4.469, 1.489, 23.75], [-2.846, 4.732, 23.801]]}, "structure_relaxed_in_r2scan": {"lattice_angstrom": [[0.0, 6.561, 0.0], [-13.917, 0.0, 0.0], [6.019, 1.886, 45.465]], "species": ["Y", "Y", "Y", "Y", "Y", "Y", "Y", "Y", "Te", "Cd", "Te", "Cd", "Cd", "Y", "Y", "Y", "Y", "Y", "Cd", "Te", "Te", "Te", "Te", "Y", "Cd", "Te", "Y", "Cd", "Cd", "Te", "Te", "Cd", "Cd", "Te", "Te", "Te", "Te", "Cd", "Cd", "Cd", "Te", "Te", "Te", "Cd", "Cd", "Cd", "Te", "Te", "Te", "Cd", "Cd", "Cd", "Te", "Te", "Te", "Cd", "Cd", "Cd", "Te", "Te", "Te", "Cd", "Cd", "Cd", "Te", "Te", "Te", "Cd", "Cd", "Cd", "Te", "Te", "Te", "Cd", "Cd", "Cd", "Cd", "Te", "Te", "Te", "Cd", "Y", "Cd", "Cd", "Te", "Cd", "Y", "Cd", "Te", "Y", "Te", "Y", "Y", "Y", "Y", "Te", "Te", "Y", "Te", "Te", "Cd", "Y", "Y", "Y", "Y", "Y", "Y", "Y", "Y", "Y", "Y", "Y", "Y", "Y", "Y", "Y", "Y", "Y", "Y", "Y", "Y", "Y", "Y", "Y", "Y"], "cartesian_positions_angstrom": [[-12.306, 0.822, -18.973], [-1.905, 0.774, -18.86], [-7.155, 4.261, -18.819], [-5.23, 1.09, -18.67], [-10.647, 4.134, -18.911], [-8.871, 0.856, -18.655], [-3.71, 4.13, -18.67], [-0.165, 3.974, -18.245], [-6.628, 6.292, -16.403], [-0.146, 0.83, -16.425], [-8.85, 3.044, -16.535], [-11.906, 5.543, -16.381], [-2.344, 5.536, -16.26], [-5.994, 3.21, -15.447], [-2.547, 2.451, -15.527], [-11.558, 2.31, -15.494], [-9.225, 5.676, -15.048], [-13.836, 5.366, -13.908], [-3.372, 5.025, -13.69], [-0.1, 2.062, -13.638], [-4.413, 1.503, -13.32], [-7.447, 4.372, -12.97], [-9.896, 1.244, -12.984], [-7.017, 0.728, -11.986], [-1.713, 3.958, -11.362], [-12.628, 4.895, -11.208], [-9.776, 3.608, -10.99], [-3.657, 6.188, -10.847], [-6.085, 5.236, -9.809], [-7.165, 2.482, -9.543], [-2.042, 1.738, -9.528], [-8.824, 6.412, -9.407], [-13.553, 0.253, -9.271], [-11.129, 1.675, -9.069], [-0.02, 4.984, -7.013], [-9.248, 4.977, -6.898], [-4.595, 5.013, -7.064], [-11.605, 3.384, -6.882], [-6.9, 3.429, -6.762], [-2.352, 3.244, -7.038], [-11.598, 1.64, -4.639], [-6.959, 1.64, -4.639], [-2.32, 1.64, -4.639], [-9.278, 0.0, -4.639], [-4.639, 0.0, -4.639], [0.0, 0.0, -4.639], [-9.278, 4.92, -2.32], [-4.639, 4.92, -2.32], [0.0, 4.92, -2.32], [-6.959, 3.28, -2.32], [-2.32, 3.28, -2.32], [-11.598, 3.28, -2.32], [-6.959, 1.64, 0.0], [-2.32, 1.64, 0.0], [-11.598, 1.64, 0.0], [-4.639, 0.0, 0.0], [0.0, 0.0, 0.0], [-9.278, 0.0, 0.0], [-4.639, 4.92, 2.32], [0.0, 4.92, 2.32], [-9.278, 4.92, 2.32], [-2.32, 3.28, 2.32], [-11.598, 3.28, 2.32], [-6.959, 3.28, 2.32], [-2.32, 1.64, 4.639], [-11.598, 1.64, 4.639], [-6.959, 1.64, 4.639], [0.0, 0.0, 4.639], [-9.278, 0.0, 4.639], [-4.639, 0.0, 4.639], [-0.032, 5.04, 7.032], [-9.208, 4.898, 6.921], [-4.62, 5.113, 7.2], [-11.646, 3.428, 6.801], [-6.801, 3.293, 6.966], [-2.386, 3.406, 6.761], [-9.266, 0.131, 9.068], [-2.21, 1.775, 9.234], [-6.854, 1.588, 9.312], [-11.264, 2.198, 9.371], [-1.822, 4.834, 9.484], [-4.466, 6.465, 10.175], [-13.581, 0.873, 10.41], [-12.706, 4.724, 10.264], [-10.004, 5.805, 11.817], [-1.748, 6.171, 11.988], [-2.568, 2.885, 12.176], [-6.757, 1.41, 12.254], [-5.269, 4.464, 12.253], [-10.116, 2.718, 12.297], [-13.239, 2.918, 12.865], [-12.848, 6.252, 13.293], [-3.567, 6.213, 14.303], [-9.147, 0.032, 14.605], [-6.053, 2.902, 14.749], [-8.976, 3.353, 15.33], [-3.04, 2.566, 15.308], [-11.998, 3.118, 15.579], [-0.777, 5.54, 15.671], [-6.281, 6.493, 15.727], [-11.736, 6.481, 16.192], [-0.97, 1.36, 17.672], [-8.1, 1.538, 17.862], [-2.824, 4.65, 17.816], [-4.545, 1.438, 17.938], [-9.909, 4.816, 18.116], [-6.357, 4.67, 18.191], [-13.268, 4.728, 18.465], [-11.515, 1.576, 18.682], [-8.065, 6.076, 20.884], [-6.25, 2.592, 20.926], [-11.468, 5.929, 21.222], [-9.656, 2.829, 21.157], [-1.117, 6.141, 20.942], [-13.295, 2.723, 21.214], [-4.52, 5.923, 20.844], [-2.729, 2.776, 20.703], [-7.962, 1.348, 23.883], [-6.324, 4.746, 23.659], [-11.532, 1.543, 23.883], [-9.722, 4.816, 24.032], [-1.075, 1.551, 23.891], [-13.268, 4.835, 23.849], [-4.439, 1.493, 23.671], [-2.823, 4.718, 23.783]]}}], "notes_on_the_results": {"notes": ["in cells 1 and 2 the two interfaces together are rich in the semiconductor's anions, as the search could choose among a face's endings and add atoms; a real contact with fewer to draw on could have another barrier", "at electron barriers under 0.12 eV the Fermi level is inside r²SCAN's own conduction band, whose electrons may hold the barrier up", "in all of its cells the two crystals have mixed, so the interface isn't abrupt: the barrier there is that of the mixed layer found, and not of the contact's own crystal and face, and the interface energy includes the heat of that reaction, as far as this thin cell and short search let it go", "the search could add or remove atoms at the chemical potentials given, as if from a reservoir, and the interface energy includes what that gained; had the two crystals been their only source, with pure elements left over, the same cells would give −1.75 J/m², or less if those elements reacted in turn", "the calculated gap is 0.2 to 0.4 eV narrower than the measured one"]}, "run_times": ["structure search with the learned potential PET-MAD, 2 runs (75 to 125 atoms): 555 to 560 s each on 16 vCPUs (AMD EPYC).", "r²SCAN relaxation in our DFT code, 2 runs (75 to 125 atoms): 135 to 304 s each on 16 vCPUs (Intel Xeon).", "r²SCAN single point in our DFT code (75 atoms): 325 s on 16 vCPUs (AMD EPYC).", "r²SCAN single point in our DFT code (125 atoms): 114 s on 60 vCPUs (AMD EPYC)."]}